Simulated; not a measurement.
{"formula": "Mn2Pd3In", "space_group": "Cmmm", "property": "magnetic ground state among collinear orders", "method": {"name": "r²SCAN", "program": "dft", "known_error": "On metals of V to Ni other than oxides and halides in our tests, it told rightly whether a magnet has a net moment or is an antiferromagnet in 82 of 96, made strong magnets' net moments 14% too large on average, and gave moments to 13 of 22 that have no magnetic order. Its competing phases and elements may have used any of our builds. Put on one zero, their energies agreed within 0.13 meV per atom in nine of ten, but about one magnetic run in fifty ended in another state."}, "notes": ["The moments are spins alone, and a site's is that within a sphere whose radius is about 0.4 of its atom's shortest bond.", "A label such as Pd2 counts that element's sites, in the structure's order.", "Plain r²SCAN's moments in the antiferromagnetic metals that we tested were about right where the measured ones are large, but 1 to 2 μB too high where those are about 2 μB or less. Plain r²SCAN also gives moments, small or large, to many metals that have no magnetic order.", "r²SCAN's large moments on Mn made several metals' volumes over 5% too large in our tests."], "caution": "Some of these results are doubtful; see the notes after them.", "structure": {"cell": {"a": 4.109, "b": 12.45, "c": 3.681}, "sites": [["Mn", "4i", 0, 0.3273, 0], ["Pd", "2c", 0.5, 0, 0.5], ["Pd", "4j", 0, 0.1699, 0.5], ["In", "2a", 0, 0, 0]], "relaxed_in": "r²SCAN", "starting_structure": "a calculated one from the Alexandria database"}, "values": {"magnetic_order": "antiferromagnetic", "kind_of_order_is_decided_in_this_method": true, "net_moment_μB_per_formula_unit": 0.0, "site_moments_μB": {"Mn": [4.15, -4.15], "Pd2": [0.06, -0.06]}, "list_of_orders": [{"order": "the ground state's order (spins opposed in all of the Mn–Mn pairs at 2.82 Å, none at 3.68 Å and all at 4.30 Å)", "energy_meV_per_magnetic_atom": -116}, {"order": "spins opposed in all of the Mn–Mn pairs at 2.82 Å, all at 3.68 Å and none at 4.30 Å", "energy_meV_per_magnetic_atom": -77}, {"order": "spins opposed in all of the Mn–Mn pairs at 2.82 Å, none at 3.68 Å and none at 4.30 Å", "energy_meV_per_magnetic_atom": -56}, {"order": "spins opposed in none of the Mn–Mn pairs at 2.82 Å, none at 3.68 Å and all at 4.30 Å", "energy_meV_per_magnetic_atom": -26}, {"order": "parallel spins", "energy_meV_per_magnetic_atom": 0}]}, "ground_state": {"method": "r²SCAN", "program": "dft", "energy_above_hull_meV_per_atom": 23}, "notes_on_the_results": {"notes": ["By their coarse meshes of k-points, the list's energies can be several meV off.", "Spins are opposed in all of the Mn–Mn pairs at 2.82 Å and in none at 3.68 Å. The spins form alternating (010) layers, 1.9 to 4.3 Å apart.", "This is the lowest state found from 18 collinear starts. The list's distances and energies, per Mn, are from rougher runs with fewer k-points, on one structure close to the final one. With the two compared states relaxed and with the full k-points, this state lies 99 meV per Mn below parallel spins. The list leaves out further states, from +32 up."]}}